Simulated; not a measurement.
{"formula": "K3Tl3CdI8", "space_group": "R-3m", "property": "relaxed structure and formation energy", "method": {"name": "r²SCAN+rVV10", "program": "our DFT code"}, "notes": ["A learned potential took the relaxation's first steps, and DFT finished it. No distortion of lower symmetry was looked for, except any that an order of spins or orbitals brings, so the crystal may be unstable against one.", "The values with spin–orbit coupling rest on a further run, with no atom moved. All the others leave it out. In our tests on six compounds, our DFT code and VASP differed by 0.01 eV per atom on average in the coupling's effect on the formation energy.", "The hull is built from a list of measured and predicted phases of these elements, in the same method. Most of those were relaxed by a learned potential and then loosely by DFT, which in a few left the potential's cell as it was.", "Without spin–orbit coupling, which lowers free atoms of Tl, Pb, Bi and Po, the cohesive energy is too high.", "A label such as I1 counts that element's sites, in the structure's order.", "The formation energy is relative to bcc K, hcp Tl, hcp Cd and solid I₂.", "Our list of phases has no other structure of this formula, so none was compared.", "Without spin–orbit coupling, the gap in r²SCAN+rVV10 of a halide of Tl or Pb is typically about 10% too narrow.", "With spin–orbit coupling a gap in r²SCAN+rVV10 is usually too narrow, so it needn't be nearer the real one than the gap without."], "structure": {"cell": {"a": 9.791, "c": 24.044}, "sites": [["K", "9d", 0.5, 0, 0.5], ["Tl", "9e", 0.5, 0, 0], ["Cd", "3b", 0, 0, 0.5], ["I", "6c", 0, 0, 0.2493], ["I", "18h", 0.1462, 0.8538, 0.5731]], "relaxed_in": "r²SCAN+rVV10", "before_relaxation": {"source": "a calculated one from the Alexandria database", "space_group": "R-3m", "cell": {"a": 10.01, "c": 24.506}, "sites": [["K", "9d", 0.5, 0, 0.5], ["Tl", "9e", 0.5, 0, 0], ["Cd", "3b", 0, 0, 0.5], ["I", "6c", 0, 0, 0.2494], ["I", "18h", 0.1444, 0.8556, 0.5726]]}}, "values": {"formation_energy_eV_per_atom": -1.073, "energy_above_hull_meV_per_atom": 44, "cohesive_energy_eV_per_atom": 2.59, "band_gap_eV": 2.6, "gap_is_direct": false, "least_direct_gap_eV": 2.96, "density_g_per_cm3": 4.64, "volume_Å3_per_atom": 44.36, "magnetic_order": "none", "formation_energy_with_spin_orbit_eV_per_atom": -1.03, "band_gap_with_spin_orbit_eV": 2.46, "least_direct_gap_with_spin_orbit_eV": 2.78, "dimensions_of_bonding": 3, "is_polar": false, "nearest_neighbours_Å": {"Cd–I": 3.04, "K–I": 3.45, "Tl–I": 3.47}, "neighbours": {"K": "6 I (2 at 3.45 and 4 at 3.49 Å) [KI₆ octahedron, angles 76 to 104°]", "Tl": "6 I (2 at 3.47 and 4 at 3.49 Å) [TlI₆ octahedron, angles 76 to 104°]", "Cd": "6 I at 3.04 Å [CdI₆ octahedron]", "I1": "3 K at 3.45 Å and 3 Tl at 3.47 Å", "I2": "1 Cd at 3.04 Å, 2 K at 3.49 Å and 2 Tl at 3.49 Å"}, "lowest_mixture_of_other_formulas": [{"formula": "Tl4CdI6", "space_group": "P4/mnc", "share_of_atoms": 0.55, "formation_energy_eV_per_atom": -0.736, "structure_is_from": "the Materials Project"}, {"formula": "KI", "space_group": "Fm-3m", "share_of_atoms": 0.35, "formation_energy_eV_per_atom": -1.693, "structure_is_from": "the Materials Project"}, {"formula": "K3Cd2I7", "space_group": "Pmc2_1", "share_of_atoms": 0.1, "formation_energy_eV_per_atom": -1.202, "structure_is_by_analogy": true}], "energy_above_that_mixture_meV_per_atom": 44}, "notes_on_the_results": {"notes": ["Through its 6 I, Tl shares edges with 4 Tl and 2 Cd. Through its 6 I, Cd shares edges with 6 Tl. That count leaves out K.", "No moments survive from a start with parallel spins.", "The band gap is indirect, from the zone-boundary point k = (0, 0, 1.5) to Γ. The least direct gap lies at the zone-boundary point k = (0, 0, 1.5). Here k is in the reciprocal axes of the conventional cell."], "on_the_method": {"known_error": "On compounds with a large volume per atom in our tests, it missed measured formation enthalpies by 0.06 eV per atom and volumes by 1.7% on average. Its competing phases and elements may have used any of our builds. Put on one zero, their energies agreed within 0.13 meV per atom in nine of ten, but about one magnetic run in fifty ended in another state."}}, "run_times": {"relaxation_and_ground_state": ["The learned potential PET-MAD, first guess at the structure, which DFT may not use (15 atoms): 10 s on 4 vCPUs (Intel Xeon).", "Our DFT code, r²SCAN+rVV10 single point, 2 runs (15 atoms): 17 s (2×2×2 k-mesh) and 29 s (16 k-points, spin-polarised) on 4 vCPUs (Intel Xeon).", "Our DFT code, r²SCAN+rVV10 relaxation, 2 runs (15 atoms): 13 s (4×4×4 k-mesh, 2 steps) and 16 s (16 k-points, 6 steps) on 16 vCPUs (Intel Xeon).", "Our DFT code, r²SCAN+rVV10 single point with band energies, 2 runs (15 atoms, 16 k-points): 12 s (bands at 26 k-points) and 12 s (bands at 24 k-points) on 16 vCPUs (Intel Xeon).", "Our DFT code, r²SCAN+rVV10+SOC single point with band energies, 2 runs (15 atoms, 2×2×2 k-mesh): 24 s (with a search for the band edges over many further k-points) and 35 s (bands at 9 k-points) on 16 vCPUs (Intel Xeon).", "Together these used 34 vCPU-minutes."]}}